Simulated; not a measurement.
{"formula": "Ba4Zn2In", "space_group": "R-3m", "property": "electric field gradients and quadrupole couplings", "method": {"name": "r²SCAN", "program": "dft", "known_error": "These runs use the DFT code's usual PAW data, as the ground state did."}, "notes": ["The gradients are for atoms at rest. Vzz is the tensor's principal value of largest size. A coupling is the size of eQVzz/h, for the isotope's tabulated quadrupole moment Q (Stone, IAEA, INDC(NDS)-0833, 2021). A site's number counts its element's sites in the structure's order.", "Spin–orbit coupling is left out, which can move the gradients at and beside In. In our tests it moved some heavy elements' by next to nothing, and Bi's in Bi₂Se₃ by over half.", "The gradients are those of the magnetic state, whose order, uneven filling of the orbitals or slight distortion can give a site a gradient or an asymmetry that the structure's symmetry forbids. Where it makes a site's atoms differ, the largest is given. An NQR line leaves out the hyperfine field of that order, which would split it."], "caution": "Some of these results are doubtful; see the notes after them.", "structure": {"cell": {"a": 5.876, "c": 28.537}, "sites": [["Ba", "6c", 0, 0, 0.1244], ["Ba", "6c", 0, 0, 0.3764], ["Zn", "6c", 0, 0, 0.2517], ["In", "3a", 0, 0, 0]], "relaxed_in": "r²SCAN", "starting_structure": "a calculated one from the Alexandria database"}, "values": {"sites": {"Ba1": {"Vzz_1e21_V_per_m2": -6.8, "asymmetry": 0.0, "isotope": "137Ba", "quadrupole_coupling_size_MHz": 38.8, "highest_NQR_line_MHz": 19.4}, "Ba2": {"Vzz_1e21_V_per_m2": 7.01, "asymmetry": 0.0, "isotope": "137Ba", "quadrupole_coupling_size_MHz": 40.0, "highest_NQR_line_MHz": 20.0}, "Zn": {"Vzz_1e21_V_per_m2": 0.26, "asymmetry": 0.0, "isotope": "67Zn", "quadrupole_coupling_size_MHz": 0.766, "highest_NQR_line_MHz": 0.23}, "In": {"Vzz_1e21_V_per_m2": -0.87, "asymmetry": 0.0, "Vzz_axis": "along c (towards a neighbouring Ba)", "isotope": "115In", "quadrupole_coupling_size_MHz": 16.2, "highest_NQR_line_MHz": 2.7}}}, "ground_state": {"method": "r²SCAN", "program": "dft", "energy_above_hull_meV_per_atom": 73, "magnetic_order": "ferromagnetic", "kind_of_order_is_decided_in_this_method": false}, "notes_on_the_results": {"notes": ["At Ba1, Ba2 and Zn, a coarser mesh of k-points may change the gradient by up to a quarter, or by 0.04 × 10²¹ V/m² where it is small.", "The remaining notes are on the crystal's structure and ground state.", "The magnetic order is undecided, since the lowest states are too close to rank with confidence. DFT often gives a metal weak moments that the real one lacks, so this one's may not be real."]}, "run_times": {"this_property": ["r²SCAN single point with electric field gradients (7 atoms, 1,372 k-points, spin-polarised): 1.8 min on 16 vCPUs (Intel Xeon).", "r²SCAN single point with electric field gradients on a coarser k-mesh as a check (7 atoms, 864 k-points, spin-polarised): 4.1 min on 4 vCPUs (Intel Xeon).", "Together these used 44 vCPU-minutes."]}}